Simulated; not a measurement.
{"formula": "C22H32CdN12O10", "space_group": "P-1", "property": "effective masses", "method": {"name": "r²SCAN+rVV10 without spin–orbit coupling or phonons, as the bare bands' conductivity masses, averaged over each edge's carriers at 300 K", "program": "The DFT code and BoltzTraP2 26.3.1"}, "notes": ["A carrier's mass is the harmonic mean over directions.", "The distance to the next band is the least at one k-point, among the states within 0.1 eV of the edge.", "A density-of-states mass gives the effective density of states at 300 K, and can lie under the conductivity mass where a band isn't parabolic.", "Values are capped at 50 mₑ. A heavier mass is only rough, and the interpolation's noise can make it far too light.", "Coordinates of k are in the reciprocal axes of the conventional cell.", "The remaining notes are on the crystal's structure and ground state.", "In a crystal of molecules, the gap in r²SCAN+rVV10 was typically 35 to 45% narrower than by G₀W₀ in our tests."], "values": {"electron_mass_mₑ": "over 50", "electron_masses_by_direction_mₑ": {"at 10° from [1−10]": "over 50", "at 13° from [110]": "over 50", "at 4° from the normal to the ab plane": "over 50"}, "electron_density_of_states_mass_mₑ": 19, "effective_density_of_conduction_states_at_300_K_per_cm3": 2e+21, "conduction_bottom_at": "zone-boundary point k = (0.5, 0, 0)", "distance_to_the_next_conduction_band_eV": 0.59, "hole_mass_mₑ": 12, "hole_masses_by_direction_mₑ": {"at 12° from [111]": 7.6, "at 4° from [01−1]": 12, "at 19° from a": 31}, "hole_density_of_states_mass_mₑ": 7.7, "effective_density_of_valence_states_at_300_K_per_cm3": 5.4e+20, "valence_top_at": "zone-boundary point k = (0, 0.5, 0)", "distance_to_the_next_valence_band_eV": 0.0}, "structure": {"cell": {"a": 8.479, "b": 8.82, "c": 10.583, "alpha": 107.53, "beta": 107.1, "gamma": 102.75}, "sites": [["Cd", "1a", 0, 0, 0], ["C", "2i", 0.1148, 0.7119, 0.4503], ["C", "2i", 0.1343, 0.2319, 0.4966], ["C", "2i", 0.1812, 0.5003, 0.666], ["C", "2i", 0.2277, 0.6039, 0.1109], ["C", "2i", 0.2928, 0.4942, 0.0347], ["C", "2i", 0.3578, 0.556, 0.6905], ["C", "2i", 0.3786, 0.1643, 0.4498], ["C", "2i", 0.4359, 0.4482, 0.621], ["C", "2i", 0.4431, 0.2725, 0.8754], ["C", "2i", 0.4622, 0.5557, 0.04], ["C", "2i", 0.478, 0.828, 0.193], ["O", "2i", 0.0343, 0.8758, 0.1658], ["O", "2i", 0.0377, 0.0899, 0.4084], ["O", "2i", 0.1055, 0.2583, 0.1863], ["O", "2i", 0.2719, 0.0279, 0.0099], ["O", "2i", 0.4086, 0.5168, 0.3625], ["N", "2i", 0.0697, 0.342, 0.5712], ["N", "2i", 0.1442, 0.6258, 0.7454], ["N", "2i", 0.2973, 0.7569, 0.8173], ["N", "2i", 0.3155, 0.7687, 0.1872], ["N", "2i", 0.3139, 0.2875, 0.5264], ["N", "2i", 0.4262, 0.7187, 0.7865], ["H", "2i", 0.0236, 0.3111, 0.2161], ["H", "2i", 0.0422, 0.9581, 0.256], ["H", "2i", 0.1332, 0.7688, 0.3749], ["H", "2i", 0.0981, 0.5574, 0.1111], ["H", "2i", 0.1484, 0.856, 0.1869], ["H", "2i", 0.157, 0.6022, 0.4315], ["H", "2i", 0.19, 0.8036, 0.5601], ["H", "2i", 0.2231, 0.3432, 0.2385], ["H", "2i", 0.2099, 0.3631, 0.9738], ["H", "2i", 0.2999, 0.9383, 0.9474], ["H", "2i", 0.3111, 0.214, 0.8651], ["H", "2i", 0.3258, 0.0435, 0.4556], ["H", "2i", 0.3792, 0.1181, 0.0864], ["H", "2i", 0.339, 0.1485, 0.3375], ["H", "2i", 0.4527, 0.0372, 0.7465], ["H", "2i", 0.4793, 0.7876, 0.498]], "relaxed_in": "r²SCAN+rVV10", "starting_structure": "a measured one from the Crystallography Open Database"}, "ground_state": {"method": "r²SCAN+rVV10", "program": "dft", "energy_above_hull_meV_per_atom": 178, "magnetic_order": "none"}, "notes_on_the_results": {"notes": ["Electrons, whose edge lies at the zone-boundary point k = (0.5, 0, 0): 120 mₑ at 10° from [1−10], 150 at 13° from [110] and 960 at 4° from the normal to the ab plane, with a harmonic mean of 190. Their density-of-states mass, with all bands and valleys, is 18.7 mₑ. At the edge's own wavevector, the next band lies 0.67 eV higher. Among the states within 0.1 eV of the edge, that vertical distance falls to about 0.59 eV.", "The remaining notes are on the crystal's structure and ground state.", "Its volume ends 6% smaller than in the measured structure from which it began. The calculation leaves out thermal and zero-point expansion."], "on_the_method": {"known_error": "We have no test on crystals of molecules or on bands as narrow as its electrons' and holes', whose masses depend strongly on the functional, and whose real carriers often hop as small polarons."}}, "run_times": {"this_property": ["r²SCAN+rVV10 single point with band energies, 6 runs (77 atoms, 18 k-points): from 8 s (bands at 7 k-points) to 59 s (bands at 320 k-points) on 16 vCPUs (AMD EPYC), summing to 3.0 min.", "BoltzTraP2, band interpolation and Boltzmann transport (77 atoms, 3 bands, 241 irreducible k-points): 3 s on 4 vCPUs (AMD EPYC).", "Together these used 47 vCPU-minutes."]}}